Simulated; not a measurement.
{"formula": "Rb3CuHg2F9", "space_group": "C2/m", "property": "effective masses", "method": {"name": "r²SCAN without spin–orbit coupling or phonons, as the bare bands' conductivity masses, averaged over each edge's carriers at 300 K", "program": "The DFT code and BoltzTraP2 26.3.1", "known_error": "We have no test on magnets, whose masses depend strongly on the functional."}, "notes": ["A carrier's mass is the harmonic mean over directions.", "The distance to the next band is the least at one k-point, among the states within 0.1 eV of the edge.", "Spin–orbit coupling on its heavy atoms can change the masses markedly.", "The moments are held in their order, which a real crystal may have lost at 300 K. Another order, even of nearly the same energy, can halve or double a heavy mass.", "Values are capped at 50 mₑ. A heavier mass is only rough, and the interpolation's noise can make it far too light.", "The remaining notes are on the crystal's structure and ground state.", "r²SCAN can choose the wrong magnetic order, or give one to a crystal that really has none."], "caution": "Some of these results are doubtful; see the notes after them.", "values": {"electron_mass_mₑ": 1.5, "electron_masses_by_direction_mₑ": {"along b": 0.95, "at 26° from c": 1.3, "at 9° from [101]": 5.0}, "electron_density_of_states_mass_mₑ": 1.3, "effective_density_of_conduction_states_at_300_K_per_cm3": 3.9e+19, "distance_to_the_next_conduction_band_of_its_spin_eV": 0.23, "hole_mass_mₑ": 1.7, "hole_masses_by_direction_mₑ": {"along b": 0.92, "at 19° from [10−1]": 1.5, "along [101]": "over 50"}, "hole_density_of_states_mass_mₑ": 3.1, "effective_density_of_valence_states_at_300_K_per_cm3": 1.4e+20, "distance_to_the_next_valence_band_of_its_spin_eV": 0.53}, "structure": {"cell": {"a": 10.683, "b": 6.187, "c": 7.599, "beta": 91.31}, "sites": [["Rb", "2a", 0, 0, 0], ["Rb", "4i", 0.339, 0, 0.3265], ["Cu", "2c", 0, 0, 0.5], ["Hg", "4i", 0.3291, 0, 0.8133], ["F", "2b", 0, 0.5, 0], ["F", "4e", 0.25, 0.25, 0], ["F", "4i", 0.1308, 0, 0.6705], ["F", "8j", 0.0936, 0.2381, 0.3592]], "relaxed_in": "r²SCAN", "starting_structure": "a calculated one from the Alexandria database"}, "ground_state": {"method": "r²SCAN", "program": "dft", "energy_above_hull_meV_per_atom": 11, "magnetic_order": "antiferromagnetic"}, "notes_on_the_results": {"notes": ["Holes: 0.92 mₑ along b, 1.51 at 19° from [10−1] and 53000 along [101], with a harmonic mean of 1.72. Their density-of-states mass, with all bands and valleys, is 3.11 mₑ. At the edge's own wavevector, the next band of its spin lies 0.53 eV lower. Among the states within 0.1 eV of the edge, that vertical distance is no smaller.", "The gap of these bands, 0.62 eV, is well under HSE06's, 2.61, but HSE06 can overstate the gaps of such compounds, so either may be the nearer.", "The magnetic cell is twice as large as the crystal's primitive cell. That folds the bands, so the next band can be the same one, brought from another wavevector.", "The remaining notes are on the crystal's structure and ground state.", "The crystal's relaxation began in space group P-3m1 with 15 atoms in the primitive cell, and didn't keep that symmetry.", "Against the structure on which the magnetic orders were first compared, the lowest one's relaxation strains the crystal by up to 1.1% and shifts atoms by up to 0.29 Å.", "Without a U, the gap in r²SCAN of a compound with moments on an open d shell can be several times too narrow."]}, "run_times": {"this_property": ["r²SCAN single point with band energies, 6 runs (30 atoms, 72 k-points, spin-polarised): from 25 s (bands at 36 k-points) to 3.3 min (bands at 254 k-points) on 16 vCPUs, summing to 11 min.", "BoltzTraP2, band interpolation and Boltzmann transport (30 atoms, 6 bands, 408 irreducible k-points): 4 s on 4 vCPUs (AMD EPYC).", "Together these used 3.0 vCPU-hours."]}}